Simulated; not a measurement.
{"formula": "La2Ag2In", "space_group": "Cmmm", "property": "optical response and colour of a metal", "method": {"name": "r²SCAN", "program": "dft", "known_error": "In our tests on 21 metals, its reflectance near 633 nm missed the measured one by 4 percentage points in the median, but by 19 to 28 in copper, TiN and AuAl₂, and in an earlier test by 38 in VN."}, "notes": ["The spectrum is that of independent particles, without local fields or spin–orbit coupling. The free electrons' damping isn't calculated, but taken as 0.1 eV. The transitions between bands are smeared by 0.1 eV, and their lifetimes, which would smooth peaks and dips, are left out.", "A reflectance is a flat surface's at normal incidence, and the colour is that of its mirror reflection in daylight. They and ε are means over polarisations. The film is free-standing and has that mean ε, and the sunlight is AM1.5G. The sphere is far smaller than the wavelength, and a value for a range is a mean over photon energy. The dip is the lowest clear local minimum from 390 to 750 nm, and its place is only rough.", "r²SCAN puts the filled d bands of Ag too high, so any transitions from them begin too low, in a true metal by some tenths of an eV. r²SCAN misplaces the f levels of La, so the transitions from or to them are unreliable.", "The lowest plasmon is taken as the first energy at which ε₁ rises through zero with an ε₂ under 2, or under 5 if that zero is sharp. The strongest peak of energy loss can lie far higher. Over 8 eV ε₁ often grazes zero, so the plasmon can be many eV wide, and another zero could have counted. Its energy hasn't been tested against measurement."], "caution": "The crystal's structure or ground state is in some doubt; see the notes after the results.", "values": {"unscreened_plasma_energy_of_free_electrons_eV": 3.52, "least_unscreened_plasma_energy_over_polarisations_eV": 3.08, "polarisation_of_plasmon_and_onset": "along c", "lowest_plasmon_eV": 10.69, "interband_onset_eV": null, "reflectance_percent": {"450 nm": 51, "550 nm": 58, "633 nm": 58, "650 nm": 57}, "permittivity_at_633_nm": {"ε1": -4.9, "ε2": 18}, "dip_in_reflectance": {"wavelength_nm": 740, "reflectance_percent": 54}, "interband_ε2": {"0.5 eV": 81, "0.75 eV": 60, "1 eV": 33, "1.25 eV": 19, "1.5 eV": 17, "2 eV": 17, "3 eV": 7.5, "5 eV": 6.8}, "plasmonic_quality_−ε1/ε2_at_633_nm": 0.28, "colour_CIELAB": {"L*": 81, "a*": -4, "b*": 7, "C*": 8}, "sunlight_absorbed_by_an_opaque_piece_percent": 39, "daylight_through_a_10_nm_film_percent": 29, "width_of_hyperbolic_range_eV": 0.0, "absorption_of_a_small_sphere_in_water_um2_per_um3": {"400 to 700 nm": 25, "700 to 1350 nm": 6.7}, "mean_interband_ε2_from_800_to_2500_nm": 39}, "structure": {"cell": {"a": 4.739, "b": 15.21, "c": 3.709}, "sites": [["La", "4i", 0, 0.1196, 0], ["Ag", "4j", 0, 0.3007, 0.5], ["In", "2c", 0.5, 0, 0.5]], "relaxed_in": "r²SCAN", "starting_structure": "a guess, made by putting other elements into another crystal's structure, and relaxing or resizing it with learned potentials"}, "ground_state": {"method": "r²SCAN", "program": "dft", "energy_above_hull_meV_per_atom": 0, "magnetic_order": "none"}, "notes_on_the_results": {"notes": ["The free electrons' plasma energy is 3.52 eV (3.3 along a, 3.1 along b and 4.1 along c). The plasmon is given for light polarised along c, where the crystal conducts best. That polarisation's ε₁ first rises through zero at 2.95 eV, but with an ε₂ of 9.7 that is too damped to count as a plasmon. The lowest zero that is sharp, or has little loss, is the plasmon at 10.69 eV.", "For light polarised along c, the ε₂ of the transitions between bands is already over 1 at 0.3 eV, the lowest energy that is looked at, so no onset is given. A clear window, in which it stays under 1 just above the plasmon, is looked for only where the plasmon lies under 5 eV.", "At 633 nm, depending on the polarisation, it reflects 62% along a, 57% along b and 54% along c, a contrast of 8 points.", "The absorption of a small sphere of it in water has no strong, clear peak between 0.5 and 5 eV, but rises to 75 μm² per μm³ by 5 eV. The sphere's plasmon needs ε₁ near −3.5 and a small ε₂.", "From 3.84 eV to 4.90 eV, ε₁ is negative for one polarisation and positive for another, and that is the widest of several such stretches. But to count as hyperbolic it has to be larger in size than ε₂ in both, and no such range is 0.05 eV wide. Within that stretch it comes nearest at 4.21 eV, where ε is 1.0 + 6.4i along a, 2.3 + 6.4i along b and −2.7 + 7.5i along c.", "The remaining notes are on the crystal's structure and ground state.", "Learned potentials relaxed some other structures of this formula and put them higher, and DFT didn't calculate them, so one may still be lower."]}, "run_times": {"this_property": ["r²SCAN single point with independent-particle optics (5 atoms, 432 k-points, 62 empty bands, k·p interpolation between the k-points): 23 min on 4 vCPUs (AMD EPYC)."]}}